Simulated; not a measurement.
{"film": "amorphous In–W oxide (In:W = 14:1)", "defect": "one added H", "series": "Added H atoms in amorphous In–W oxide (In:W = 14:1), from site to site", "method": "Plane-wave PAW DFT in our DFT code, at the one k-point (¼, ¼, ¼) and at the film's own fixed lattice. r²SCAN found the structures, with the middle of a smooth cutoff at 330 eV in the searches and then at 540 eV. HSE06, DD-PBE0 and HISS are single points at those structures, at 510 eV. DD-PBE0 has 1/ε∞ = 0.24 of exact exchange, by the film's calculated ε∞, and HISS is a double range-separated hybrid. An even number of electrons was relaxed without spin, and then tested for a lower magnetic state in r²SCAN, but in the hybrids' single points only at saddles with a narrow gap, and where W has about a fifth or more of r²SCAN's highest filled level. \"HSE06, relaxed\" is no single point, but has each structure converged again in HSE06. At each charge DFT relaxed starting structures about the site, and for a full shell that stayed there a learned potential proposed more. The lowest form at the site was taken, which needn't be the lowest in the cell. Where hops were searched, it then settled, step by step, into any lower minimum that it reaches with its electrons kept, either over less than 0.2 eV or, if that minimum is no hop away, by a way no higher than its lowest hop. Values are for the settled form unless they say otherwise. No search was made for single electrons on one or two W ions, which r²SCAN may not hold. H was searched throughout one sphere, of radius 3.5 Å about an O, so its forms lie at different places. At +1 it's a hydroxyl. At −1 it was searched as H⁻ on metal, and separately as a hydroxyl beside two electrons that metals trap within 4.2 Å of the H, and a level takes the lower of those in each method unless it says otherwise. That second search mostly began by drawing two metals together as the O between them made way, or by making room for a lone pair on any Sn, Sb or Ge. It had no learned potential, hops or settling, so how fast its form arises is unknown, and charge 0 wasn't started from it. A hop moves an O or H by over 1.5 Å to another site, or changes what an H is bonded to. It keeps any trapped electrons at every minimum and saddle on its way, and in r²SCAN has a barrier back of at least 0.15 eV. Its barrier is r²SCAN's highest saddle over the start, with no zero-point energy or correction for images. Where it has several, those within 0.1 eV of that one were tested too, and some lower ones, as where its prefactor is large. Its rate adds the waiting time over any of them that lengthens the wait by a quarter or more in some method. An untested one may still be the slowest. A rate is along that one way, and counts no time in any minimum but the start. A hop's end may fall further. A single hop may be undone, so these aren't the activation energies of diffusion. Climbing-image nudged elastic bands (NEBs) ran towards the likeliest neighbouring minima. A saddle was sought at each hump, and any that converged was relaxed down both sides, until saddles, or NEBs with no hump, joined the two ends, or a few rounds had run. The lowest hops found are given, with each sort of end in turn. Rates are from harmonic transition-state theory with quantum modes and no thermal expansion, times Skodje and Truhlar's tunnelling factor for a parabolic barrier. A prefactor is one saddle's rate divided by exp(−barrier/kT), so it includes the zero-point energy, which the barrier leaves out. Every method's rate has r²SCAN's prefactor, in which any other mode within 15 cm⁻¹ of zero counts as 15. The modes are the whole cell's, at the lower cutoff. Structures and charges are r²SCAN's. A metal counts as bonded to O and to H within 2.65 and 2.45 Å for In and 2.55 and 2.25 Å for W. A bond to O is broken or made if it passes that by 0.15 Å on both sides. Coordinates are in Å from the O, the vacant site, the H or the middle of two H.", "film's_making": "The film is modelled by 6 cubic and periodic cells of 156 atoms, with no surface and no hydrogen of their own. They're fully oxidised (In at +3, W at +6), so no cation dopes them, and they have no carriers. A learned potential cooled each from a melt, at 30 K/ps from 1,900 to 700 K, at no pressure. Its cations began mixed at random, and cells so small can't show whether they would separate. 1 more of this film's cells was dropped for beginning to crystallise. r²SCAN relaxed the cells to zero pressure, though a cube keeps a shear stress, mostly of 1 to 2 GPa, and aged them: it put a vacancy (neutral, and +2) or a proton at each O, or a hydride beside each metal atom, relaxed, undid that and relaxed again, and kept forms that were over 0.04 eV lower with no O–O or metal–metal bond. A wider search can still find lower ones. A sputtered or ALD film isn't made so, and its structure may differ.", "known_errors": "A random sample of defects was repeated, across some tens of amorphous oxides of In or Sn with various other cations. At the same structures, 55 r²SCAN barriers differed in VASP by 0.04 eV (root mean square; 5% of their mean). Against the RPA at the same structures, 227 barriers differed by 14% of their mean in r²SCAN, 8% in HSE06, 7% in DD-PBE0 and 18% in HISS (root mean squares). On average r²SCAN's were 7% lower, and HISS's 7% higher. The following tests are of the same methods in amorphous In–Ga–Zn oxides, and not in this film. At 34 sites r²SCAN's search was repeated with twice the effort and another seed. Of their 50 lowest barriers, 37 stayed within 0.05 eV. The rest moved by a median of 24%, and three several-fold, mostly as the defect began in another form. At the full cutoff and with opposite finite differences, 12 hops' r²SCAN prefactors moved by 0.08 of a decade (root mean square; 20%), but the harmonic approximation itself wasn't tested. Converged again in cells eight times as large, in r²SCAN at the lower cutoff, 61 barriers moved by 0.10 eV (root mean square; 12% of their mean), and most where the defect rearranges the film widely. Nine more had saddles whose filled level lay over r²SCAN's conduction edge or within 0.3 eV of it, and at least four of those ionised. Even with their electrons kept at the defect, the nine fell by 25% on average (17% in HSE06 at those structures), and two by over 75%. ", "lab_check": "Nothing that this method gives for defects in this film has been checked against measurements. Against six measured amorphous oxides with Sn or Mg, HSE06's gaps were on average 31% too narrow, and HISS's and DD-PBE0's 12 and 15% off (root mean squares). What follows is of the same method in oxides of In, Ga and Zn alone. We found no measurement of single hops in a film, or of H⁻'s, so only H⁺'s long-range diffusion was tested. For H⁺ in crystalline In₂O₃, HSE06's diffusivity at 450 °C was 6 times the measured one, within our bar of 30 times, but its activation energy was 44% (0.21 eV) too high, which misses our bar of 25%. In amorphous InGaZnO₄, HSE06's diffusivity (a geometric mean of eight cells) was off from four measured ones by a factor of 12 (from the logarithms' root mean square), within the bar of 30, being about 12 times too low at 100 °C and 19 times too high at 400. Its activation energy was 54% (0.44 eV) over the slope through those four, which misses the bar of 25%, and the other methods' were 46 to 68% over. The search was widened after the first comparison, in which HSE06 had a factor of 14 and 61%. The four are from one study, by way of a later paper's figure, of films rich in H whose ratio we took to be 1:1:1, and don't lie on one line: deuterium's slope up to 200 °C is 0.89 eV, and H's from 300 °C is 1.29. In crystalline ZnO, where we set no bar as measured slopes disagree, HSE06's diffusivity at 300 °C was about 85 times two measured ones, which traps may lower. Models of films' anneals and transistors' drift that were built on like calculations have missed their tests against measurements.", "cell": {"atoms": "In56 W4 O96", "side_Å": 12.72, "film's_density_g/cm³": 7.04}, "site": "cell 6, site 139, an O that was chosen at random, apart from its cell's others", "charges": [{"charge": "+1", "start": {"hydrogen_is": "a hydroxyl", "hydrogen": [{"nearest_O_Å": 0.994, "next_O_Å": 1.7, "between_those_O_Å": 2.69, "nearest_O's_metals": "In at 2.14 Å (5 O), In at 2.33 Å (6 O), In at 2.33 Å (7 O)", "Bader_charge_e": 0.61}]}, "search": "17 relaxations at neighbouring places, 29 NEBs and 36 saddles, after pooling with another search in this cell", "hops": [{"hop": "the proton moves to another O", "saddles_on_the_way": 2, "at_the_highest": "H turns on its O", "H_moves_Å": [2.74], "film's_change": {"furthest_move": "O by 0.68 Å", "move_over_0.5_Å": "2 O", "bonds_broken": "2 In–O", "bonds_made": "1 In–O"}, "saddle": {"its_unstable_mode_moves_most": "H", "hydrogen": [{"nearest_O_Å": 0.97, "next_O_Å": 2.14, "between_those_O_Å": 2.71, "nearest_O's_metals": "In at 2.19 Å (6 O), In at 2.27 Å (6 O)", "Bader_charge_e": 0.56}], "atoms_within_3.5_Å_of_the_moving_H_xyz": "H 0.00 0.00 0.00; O 0.83 -0.04 -0.51; O -1.36 -1.63 -0.30; O 0.02 -0.91 2.04; In 0.80 -2.17 -0.01; In 1.30 2.13 -0.06; O -1.20 2.56 0.55; O 1.85 1.55 1.88; O -2.98 0.85 -0.55; O 0.32 2.42 -1.99; W -3.01 -1.03 -0.52; In 0.30 0.94 3.09; In -1.83 2.43 -1.51; O -2.98 -0.57 1.56", "imaginary_wavenumber_cm⁻¹": 201}, "end": {"hydrogen_is": "a hydroxyl", "hydrogen": [{"nearest_O_Å": 0.967, "next_O_Å": 2.37, "between_those_O_Å": 2.75, "nearest_O's_metals": "In at 2.19 Å (6 O), In at 2.33 Å (6 O), In at 2.38 Å (6 O)", "Bader_charge_e": 0.56}]}, "end_over_the_start_eV": {"r²SCAN": 0.31, "HSE06": 0.29, "DD-PBE0": 0.29, "HISS": 0.29, "HSE06, relaxed": 0.28}, "barrier_eV": {"r²SCAN": 0.54, "HSE06": 0.56, "DD-PBE0": 0.55, "HISS": 0.6, "HSE06, relaxed": 0.54}, "barrier's_range_across_methods": {"eV": 0.05, "percent_of_their_mean": 10}, "zero-point_change_eV": -0.02, "rates": {"100 °C": {"prefactor_THz": 28.0, "log10_of_the_rate_per_second": {"r²SCAN": 6.1, "HSE06": 5.9, "DD-PBE0": 6.0, "HISS": 5.4, "HSE06, relaxed": 6.1}, "range_in_decades": 0.7, "H's_rate_over_D's": 1.2}, "250 °C": {"prefactor_THz": 30.0, "log10_of_the_rate_per_second": {"r²SCAN": 8.2, "HSE06": 8.1, "DD-PBE0": 8.1, "HISS": 7.7, "HSE06, relaxed": 8.2}, "range_in_decades": 0.5, "H's_rate_over_D's": 1.2}, "400 °C": {"prefactor_THz": 32.0, "log10_of_the_rate_per_second": {"r²SCAN": 9.4, "HSE06": 9.3, "DD-PBE0": 9.4, "HISS": 9.0, "HSE06, relaxed": 9.4}, "range_in_decades": 0.4, "H's_rate_over_D's": 1.2}}}, {"hop": "the proton moves to another O", "saddles_on_the_way": 1, "H_moves_Å": [3.77], "film's_change": {"furthest_move": "O by 0.56 Å", "move_over_0.5_Å": "1 O", "bonds_broken": "1 In–O and 1 W–O", "bonds_made": "1 In–O"}, "saddle": {"its_unstable_mode_moves_most": "H", "hydrogen": [{"nearest_O_Å": 1.199, "next_O_Å": 1.26, "between_those_O_Å": 2.34, "nearest_O's_metals": "In at 2.09 Å (5 O), In at 2.19 Å (7 O), In at 2.24 Å (6 O)", "Bader_charge_e": 0.57}], "atoms_within_3.5_Å_of_the_moving_H_xyz": "H 0.00 0.00 0.00; O 0.37 0.52 -1.01; O -0.09 -1.12 0.59; In -0.99 -1.10 -1.57; In 1.98 -0.84 -0.24; O 2.08 1.18 0.97; In 0.96 2.42 -0.36; O -1.25 2.51 -0.20; O -1.01 0.66 2.74; O 1.20 -1.90 -2.03; In -0.67 -1.56 2.62; O -2.30 0.68 -2.08; In 1.05 1.02 2.83; O -2.87 -1.59 -0.57", "imaginary_wavenumber_cm⁻¹": 1148}, "end": {"hydrogen_is": "a hydroxyl", "hydrogen": [{"nearest_O_Å": 0.974, "next_O_Å": 2.06, "between_those_O_Å": 2.78, "nearest_O's_metals": "In at 2.31 Å (7 O), In at 2.34 Å (6 O), In at 2.34 Å (6 O)", "Bader_charge_e": 0.56}]}, "end_over_the_start_eV": {"r²SCAN": 0.21, "HSE06": 0.17, "DD-PBE0": 0.18, "HISS": 0.14, "HSE06, relaxed": 0.12}, "barrier_eV": {"r²SCAN": 1.07, "HSE06": 1.03, "DD-PBE0": 1.05, "HISS": 1.07, "HSE06, relaxed": 1.01}, "barrier's_range_across_methods": {"eV": 0.06, "percent_of_their_mean": 5}, "zero-point_change_eV": -0.09, "rates": {"100 °C": {"prefactor_THz": 300.0, "log10_of_the_rate_per_second": {"r²SCAN": 0.0, "HSE06": 0.5, "DD-PBE0": 0.4, "HISS": 0.1, "HSE06, relaxed": 0.8}, "range_in_decades": 0.8, "H's_rate_over_D's": 5.2}, "250 °C": {"prefactor_THz": 86.0, "log10_of_the_rate_per_second": {"r²SCAN": 3.6, "HSE06": 4.0, "DD-PBE0": 3.9, "HISS": 3.7, "HSE06, relaxed": 4.2}, "range_in_decades": 0.6, "H's_rate_over_D's": 2.9}, "400 °C": {"prefactor_THz": 49.0, "log10_of_the_rate_per_second": {"r²SCAN": 5.7, "HSE06": 6.0, "DD-PBE0": 5.9, "HISS": 5.7, "HSE06, relaxed": 6.1}, "range_in_decades": 0.4, "H's_rate_over_D's": 2.3}}}, {"hop": "the proton moves to another O", "saddles_on_the_way": 2, "H_moves_Å": [1.66], "film's_change": {"furthest_move": "O by 0.62 Å", "move_over_0.5_Å": "1 O", "bonds_broken": "2 In–O", "bonds_made": "1 In–O"}, "saddle": {"its_unstable_mode_moves_most": "H", "hydrogen": [{"nearest_O_Å": 1.213, "next_O_Å": 1.27, "between_those_O_Å": 2.47, "nearest_O's_metals": "In at 2.20 Å (6 O), In at 2.21 Å (5 O), In at 2.23 Å (6 O)", "Bader_charge_e": 0.59}], "imaginary_wavenumber_cm⁻¹": 1031}, "end": {"hydrogen_is": "a hydroxyl", "hydrogen": [{"nearest_O_Å": 0.988, "next_O_Å": 1.95, "between_those_O_Å": 2.88, "nearest_O's_metals": "In at 2.25 Å (5 O), In at 2.27 Å (6 O), In at 2.28 Å (6 O)", "Bader_charge_e": 0.58}]}, "end_over_the_start_eV": {"r²SCAN": 0.89, "HSE06": 0.87, "DD-PBE0": 0.88, "HISS": 0.87, "HSE06, relaxed": 0.87}, "barrier_eV": {"r²SCAN": 1.08, "HSE06": 1.08, "DD-PBE0": 1.08, "HISS": 1.14, "HSE06, relaxed": 1.06}, "barrier's_range_across_methods": {"eV": 0.08, "percent_of_their_mean": 7}, "zero-point_change_eV": -0.11, "rates": {"100 °C": {"prefactor_THz": 1100.0, "log10_of_the_rate_per_second": {"r²SCAN": 0.5, "HSE06": 0.5, "DD-PBE0": 0.4, "HISS": -0.4, "HSE06, relaxed": 0.7}, "range_in_decades": 1.1, "H's_rate_over_D's": 3.9}, "250 °C": {"prefactor_THz": 370.0, "log10_of_the_rate_per_second": {"r²SCAN": 4.2, "HSE06": 4.2, "DD-PBE0": 4.1, "HISS": 3.6, "HSE06, relaxed": 4.4}, "range_in_decades": 0.8, "H's_rate_over_D's": 2.7}, "400 °C": {"prefactor_THz": 220.0, "log10_of_the_rate_per_second": {"r²SCAN": 6.3, "HSE06": 6.3, "DD-PBE0": 6.2, "HISS": 5.8, "HSE06, relaxed": 6.4}, "range_in_decades": 0.6, "H's_rate_over_D's": 2.2}}}, {"hop": "the proton moves to another O", "saddles_on_the_way": 1, "H_moves_Å": [3.81], "film's_change": {"furthest_move": "O by 0.65 Å", "move_over_0.5_Å": "2 O and 1 In", "bonds_broken": "4 In–O", "bonds_made": "2 In–O"}, "saddle": {"its_unstable_mode_moves_most": "H", "hydrogen": [{"nearest_O_Å": 1.184, "next_O_Å": 1.23, "between_those_O_Å": 2.4, "nearest_O's_metals": "In at 2.16 Å (5 O), In at 2.17 Å (5 O), In at 2.32 Å (6 O)", "Bader_charge_e": 0.57}], "atoms_within_3.5_Å_of_the_moving_H_xyz": "H 0.00 0.00 0.00; O -0.45 1.01 0.42; O 0.38 -1.14 -0.27; In 0.88 -0.16 1.92; In 0.45 -0.11 -2.12; In -2.17 -0.28 0.65; O -1.68 0.44 -2.09; O -1.14 -0.63 2.47; O 2.70 0.40 0.88; O 1.15 1.86 -2.18; O -2.28 -2.11 -0.41; In -0.15 2.94 1.34; In -0.68 -3.23 0.22; O 0.90 1.84 2.82", "imaginary_wavenumber_cm⁻¹": 896}, "end": {"hydrogen_is": "a hydroxyl", "hydrogen": [{"nearest_O_Å": 0.972, "next_O_Å": 2.02, "between_those_O_Å": 2.98, "nearest_O's_metals": "In at 2.19 Å (6 O), In at 2.37 Å (6 O), In at 2.41 Å (6 O)", "Bader_charge_e": 0.57}]}, "end_over_the_start_eV": {"r²SCAN": 0.15, "HSE06": 0.11, "DD-PBE0": 0.11, "HISS": 0.04, "HSE06, relaxed": 0.1}, "barrier_eV": {"r²SCAN": 1.35, "HSE06": 1.28, "DD-PBE0": 1.3, "HISS": 1.27, "HSE06, relaxed": 1.25}, "barrier's_range_across_methods": {"eV": 0.1, "percent_of_their_mean": 8}, "zero-point_change_eV": -0.1, "rates": {"100 °C": {"prefactor_THz": 970.0, "log10_of_the_rate_per_second": {"r²SCAN": -3.3, "HSE06": -2.4, "DD-PBE0": -2.5, "HISS": -2.2, "HSE06, relaxed": -2.0}, "range_in_decades": 1.3, "H's_rate_over_D's": 4.3}, "250 °C": {"prefactor_THz": 340.0, "log10_of_the_rate_per_second": {"r²SCAN": 1.5, "HSE06": 2.2, "DD-PBE0": 2.1, "HISS": 2.3, "HSE06, relaxed": 2.5}, "range_in_decades": 1.0, "H's_rate_over_D's": 2.8}, "400 °C": {"prefactor_THz": 210.0, "log10_of_the_rate_per_second": {"r²SCAN": 4.2, "HSE06": 4.7, "DD-PBE0": 4.6, "HISS": 4.8, "HSE06, relaxed": 4.9}, "range_in_decades": 0.7, "H's_rate_over_D's": 2.2}}}]}, {"charge": "−1", "start": {"hydrogen_is": "H on metal", "hydrogen": [{"nearest_O_Å": 2.558, "its_metals": "In at 1.89 Å (5 O), In at 1.94 Å (5 O)", "Bader_charge_e": -0.46}]}, "search": "22 relaxations at neighbouring places, 12 NEBs and 13 saddles", "ionising": "It can give electrons to the conduction band, as it becomes a hydroxyl. In r²SCAN the lowest such way found has its top 0.64 eV over the start. That is only an upper bound, and has no rate, since the band lies well over its true edge at this k-point. That way is lower than any hop that was found at this charge, so in r²SCAN it would probably ionise first.", "hops": [{"hop": "H moves among the metals", "saddles_on_the_way": 1, "H_moves_Å": [2.06], "film's_change": {"furthest_move": "O by 1.51 Å", "move_over_0.5_Å": "9 O and 3 In", "bonds_broken": "11 In–O", "bonds_made": "12 In–O"}, "saddle": {"its_unstable_mode_moves_most": "O", "hydrogen": [{"nearest_O_Å": 2.328, "its_metals": "In at 1.91 Å (5 O), In at 1.98 Å (5 O)", "Bader_charge_e": -0.43}], "moving_O's_metals": "In at 2.05 Å (5 O), In at 2.10 Å (6 O), In at 2.15 Å (5 O)", "atoms_within_3.5_Å_of_the_moving_O_xyz": "O 0.00 0.00 0.00; In -0.19 -1.57 -1.31; In -0.44 2.05 -0.14; In 0.27 -0.20 2.12; H -1.54 -0.67 1.74; O 0.88 1.93 1.61; O 1.80 -0.71 -1.86; O 2.10 -1.14 1.49; In 2.88 -0.23 -0.15; O -1.41 1.83 -2.02; In -3.11 0.32 1.06; O -2.45 2.18 0.56; O -3.12 -0.76 -0.95; O -0.73 -0.67 -3.21; O 1.33 -3.11 -0.60; O 1.21 2.95 -1.35", "imaginary_wavenumber_cm⁻¹": 50}, "end": {"hydrogen_is": "H on metal", "hydrogen": [{"nearest_O_Å": 2.375, "its_metals": "In at 1.85 Å (5 O), In at 1.95 Å (6 O)", "Bader_charge_e": -0.45}]}, "end_over_the_start_eV": {"r²SCAN": 0.76, "HSE06": 0.67, "DD-PBE0": 0.68, "HISS": 0.58, "HSE06, relaxed": 0.67}, "barrier's_range_across_methods": {"eV": 0.03, "percent_of_their_mean": 2}, "zero-point_change_eV": -0.01, "rates": {"100 °C": {"prefactor_THz": 3.7, "log10_of_the_rate_per_second": {"r²SCAN": -2.7, "HSE06": -2.4, "DD-PBE0": -2.5, "HISS": -2.7, "HSE06, relaxed": -2.7}, "range_in_decades": 0.4, "H's_rate_over_D's": 1.2}, "250 °C": {"prefactor_THz": 3.5, "log10_of_the_rate_per_second": {"r²SCAN": 1.7, "HSE06": 1.9, "DD-PBE0": 1.8, "HISS": 1.6, "HSE06, relaxed": 1.7}, "range_in_decades": 0.3, "H's_rate_over_D's": 1.1}, "400 °C": {"prefactor_THz": 3.4, "log10_of_the_rate_per_second": {"r²SCAN": 4.1, "HSE06": 4.3, "DD-PBE0": 4.2, "HISS": 4.1, "HSE06, relaxed": 4.1}, "range_in_decades": 0.2, "H's_rate_over_D's": 1.1}}}]}], "note_on_the_runs": "A run of rough relaxations has up to four, with the time of all and the steps of the longest.", "run_times": ["rough r²SCAN relaxations of a search, in our DFT code, 11 runs (157 atoms): 204 to 1,243 s each on 4 vCPUs (AMD EPYC, Intel Xeon).", "rough r²SCAN bands, with their saddles and descents, in our DFT code, 41 runs (157 atoms): 374 to 5,028 s each on 4 vCPUs (AMD EPYC, Intel Xeon).", "r²SCAN saddle search and single point, in our DFT code, 7 runs (157 atoms): 333 to 1,053 s each on 8 vCPUs (AMD EPYC, Intel Xeon).", "a rough r²SCAN saddle and its descents, in our DFT code (157 atoms): 318 s on 4 vCPUs (AMD EPYC).", "single points in HSE06, DD-PBE0, HISS, with the search for lower states, in our DFT code, 10 runs (157 atoms): 42 to 62 s each on one H100.", "HSE06 saddle search and single point, in our DFT code, 5 runs (157 atoms): 30 to 38 s each on one H100.", "r²SCAN relaxation and single point, in our DFT code, 5 runs (157 atoms): 262 to 1,124 s each on 8 vCPUs (AMD EPYC, Intel Xeon).", "HSE06 relaxation and single point, in our DFT code, 5 runs (157 atoms): 23 to 30 s each on one H100.", "the whole cell's rough r²SCAN force constants, by finite differences, in our DFT code, 7 runs (157 atoms): 166 to 197 s each on one H100."]}